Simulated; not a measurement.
{"formula": "TaTl3Po4", "space_group": "I-43m", "property": "refractive index and optical absorption", "method": {"name": "r²SCAN+rVV10 by independent particles, moved to HSE06's gap, without excitons, local fields, phonons or spin–orbit coupling", "program": "dft", "known_error": "In our test on PbTe, whose gap spin–orbit coupling nearly closes, this method falsely made it a solar cell of 28% efficiency."}, "notes": ["If p, d or f levels of Tl and Po form a band edge, spin–orbit coupling mixes them, which can brighten a weak or forbidden transition, though not one that parity forbids.", "The onsets share the error of HSE06's gap. In our tests on 56 compounds of Tl, Pb or Bi, HSE06 without spin–orbit coupling missed the measured gap by 0.5 eV on average, and was usually too wide.", "The remaining notes are on the crystal's structure and ground state.", "One compound that might be among its lowest competing phases, Ta₂₁Po₁₃ (structure by analogy, space group P6mm, with 136 atoms in its primitive cell), went uncalculated, so the energy above the hull may be too low.", "Nearly all the compounds of Po from which the hull is built are copies of like elements' compounds, so a missing competing phase is likelier than usual.", "The ground state's two gaps alone don't show whether spin–orbit coupling has inverted the bands.", "Without spin–orbit coupling, the gap in r²SCAN+rVV10 of a compound of Pb, Bi or Po can be far wider than the real one, as it is in PbTe and Bi₂Te₃.", "With spin–orbit coupling a gap in r²SCAN+rVV10 is usually too narrow, unless the bands are inverted, so it needn't be nearer the real one than the gap without."], "caution": "Some of these results are doubtful; see the notes after them.", "structure": {"cell": {"a": 8.407}, "sites": [["Ta", "2a", 0, 0, 0], ["Tl", "6b", 0, 0.5, 0.5], ["Po", "8c", 0.185, 0.185, 0.185]], "relaxed_in": "r²SCAN+rVV10", "starting_structure": "a guess, made by putting other elements into another crystal's structure, with its cell estimated from like compounds, by learned potentials and a fit to DFT's volumes"}, "values": {"refractive_index_at_long_wavelengths": 3.37, "electronic_permittivity": 11.4, "refractive_index_at_589_nm": 4.68, "abbe_number": null, "onset_of_direct_absorption_at_1_per_μm_eV": 1.87, "onset_above_band_gap_eV": 0.31, "onset_of_direct_absorption_at_10_per_μm_eV": 2.03, "direct_absorption_at_589_nm_per_μm": 16, "efficiency_of_an_ideal_solar_cell_0.5_μm_thick_by_direct_absorption_percent": 21.4}, "ground_state": {"method": "r²SCAN+rVV10", "program": "dft", "energy_above_hull_meV_per_atom": 41, "magnetic_order": "none"}, "notes_on_the_results": {"notes": ["Spin–orbit coupling takes much of HSE06's least direct gap, so this spectrum, which lacks it, may be far from the real one.", "Every transition is moved up by 0.23 eV, which makes the least direct gap 1.68 eV, as in HSE06. The band gap in HSE06 is 1.55 eV, and without phonons nothing is absorbed between the two.", "The transition across r²SCAN+rVV10's least direct gap, at N, is forbidden or nearly so: its Kane energy 2|p|²/m is under 0.01 eV. The first transition at that point whose mean Kane energy is 1 eV or more lies 0.61 eV higher.", "Up to 9 eV, the mean ε₂, smoothed by 0.1 eV, has peaks of 22 at 2.5 eV and 3.0 at 7.9 eV.", "Light of 589 nm lies above the direct gap, so the index there is the real part of a complex one, which we haven't tested and which can change fast with the wavelength. The index doesn't rise from 656 nm to 486, where it is 4.48 and 4.31, so it has no Abbe number.", "Sunlight (AM1.5G) offers 27.1 mA/cm² above the band gap of 1.55 eV, of which a film 500 nm thick on a mirror, with no reflection at its front, absorbs 18.7 by direct transitions. With only the radiative loss of a perfect absorber with that gap, a film's efficiency would be 21.4%.", "Spin–orbit coupling, which is left out, narrows the least direct gap by 0.69 eV, and may move the onsets by as much. A solar cell's efficiency could be far from this one."]}, "run_times": {"this_property": ["HSE06 single point (8 atoms, 4×4×4 k-mesh): 41 s on 16 vCPUs (Intel Xeon).", "r²SCAN+rVV10 single point with independent-particle optics, 2 runs (8 atoms, 4×4×4 k-mesh): 25 s (1 k-point for the optics, 20 empty bands) and 2.4 min (56 empty bands, k·p interpolation between the k-points) on 4 vCPUs (Intel Xeon).", "Together these used 22 vCPU-minutes."]}}